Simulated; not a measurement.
{"formula": "BaSc2Te4", "space_group": "Pnma", "property": "point defect", "of": {"defect": "Ba on Sc's site", "site": ["Sc", "4c", 0.0561, 0.25, 0.3904]}, "method": {"name": "DD-RSH-CAM supercell at one k-point, with the atoms held where r²SCAN+rVV10 left them after a search in PBEsol, and corrected for its size", "program": "VASP 6.6.1, with our DFT code for the band gap and the permittivities, and pydefect 0.10.1 for the correction"}, "notes": ["Only the nearest neighbours are listed, so longer bonds may be left out.", "A shallow level's depth isn't the hybrid's own, since the model takes its mass and permittivity from the study in r²SCAN.", "The remaining notes are on the crystal's structure and ground state.", "Without spin–orbit coupling, a narrow gap in r²SCAN+rVV10 of a compound of Sb, Te, Hg or Tl can be too wide as well as too narrow.", "With spin–orbit coupling a gap in r²SCAN+rVV10 is usually too narrow, so it needn't be nearer the real one than the gap without."], "caution": "Some of these results are doubtful; see the notes after them.", "values": {"host_band_gap_eV": 1.16, "stable_charges": [0, -1], "transition_levels": [{"charges": "0/-1", "above_valence_band_eV": 0.02, "below_conduction_band_eV": 1.14, "kind": "shallow acceptor"}]}, "structure": {"cell": {"a": 13.349, "b": 4.284, "c": 15.595}, "sites": [["Ba", "4c", 0.2374, 0.25, 0.1718], ["Sc", "4c", 0.0561, 0.25, 0.3904], ["Sc", "4c", 0.0804, 0.25, 0.9035], ["Te", "4c", 0.0882, 0.25, 0.5738], ["Te", "4c", 0.297, 0.25, 0.8502], ["Te", "4c", 0.3781, 0.25, 0.5264], ["Te", "4c", 0.4716, 0.25, 0.2845]], "relaxed_in": "r²SCAN+rVV10", "starting_structure": "a calculated one from the Materials Project"}, "ground_state": {"method": "r²SCAN+rVV10", "program": "our DFT code", "energy_above_hull_meV_per_atom": 0, "magnetic_order": "none"}, "notes_on_the_results": {"notes": ["Charges from +1 to −1 were calculated, in a supercell of 84 atoms whose images lie 12.9 Å apart. There, at one mean-value k-point, away from Γ, VASP relaxed nine defect structures with PBEsol, and then, with r²SCAN+rVV10, the best at each charge that the defect held. A relaxation stops, often at its first step in the second functional, once it is predicted to gain under 4 meV more in the first or 8 meV in the second, and that gain is counted. One that runs out of steps may have up to 50 meV left. The size correction (after Kumagai and Oba) uses a static permittivity of 16 to 20 by axis. Of two sites it is on the one that is lowest at a charge of −1, by 0.10 eV in PBEsol. Its other charges were started only there, and on another site its levels may differ.", "VASP then ran DD-RSH-CAM on two of the defect's structures and on the perfect cell, with the atoms held. Those are the states that were stable in r²SCAN or might become so, and the hybrid hasn't tested any other charge. The valence-band top is the perfect cell's highest level, moved by r²SCAN's step from its k-point to the true top, and the gap of 1.2 eV is DD-RSH-CAM's by our DFT code. These values leave out spin–orbit coupling, which narrows the ground state's gap by 0.22 eV. DD-RSH-CAM's share of exact exchange falls from 100% at short range to 11% at long range, which is the inverse of the crystal's electronic permittivity, and is half way between at 0.4 Å.", "As the Fermi level rises through the gap, the defect's charge goes from 0 to −1. (0/−1) is shallow: no deeper state of its hole was found, and a hydrogen-like model with a calculated band mass of 0.45 free-electron masses binds it by roughly 0.019 eV. No positive state was found to be stable in the gap.", "Counting from the valence-band top, the study from r²SCAN+rVV10's energies, in HSE06's gap of 1.0 eV, has (0/−1) shallow, about 0.019 eV from the valence-band top by a hydrogen-like model.", "At a charge of −1, it has 6 Te at 3.17 to 3.39 Å, where Sc had 6 Te at 2.89 to 2.97 Å, and lies 0.5 Å off the site.", "In DD-RSH-CAM some of the charge is in a band at a charge of 0, so that state is left out.", "These further numbers aren't settled. A state at a charge of 0 isn't counted, since some of the charge is in a band. If it is counted, then by DD-RSH-CAM's own states, at 0 and −1, (0/−1) lies 0.06 eV above the valence-band top. The energy of so spread a hole depends on the cell. At its one k-point, the perfect crystal's highest filled level lies 0.23 eV below the valence-band top, and the hole gains up to 0.14 eV by exchange with itself.", "The remaining notes are on the crystal's structure and ground state.", "The ground state's band edges weren't searched for again with spin–orbit coupling, so its gap with that may be too wide."], "on_the_method": {"known_error": "This sort of defect wasn't checked systematically, but donors' levels deeper than 0.1 eV were 0.4 eV from measured ones on average, and anion vacancies' 0.2 eV."}}, "run_times": {"this_property": ["Our DFT code, r²SCAN DFPT permittivity and Born charges with their ground state (28 atoms, 60 k-points, further k-points of its own for the field's response): 4.8 min on 16 vCPUs (AMD EPYC).", "Our DFT code, RPA@r²SCAN dielectric matrix at one q-point with its ground state (28 atoms, 2 k-points, 3,720 empty bands, 100 eV screening cutoff): 6.7 min on 16 vCPUs (AMD EPYC).", "Our DFT code, DD-RSH-CAM single point (28 atoms, 10 k-points): 5.1 min on 32 vCPUs (AMD EPYC).", "Our DFT code, DD-RSH-CAM's screened stand-in single point with band energies (28 atoms, 10 k-points, bands at 1 k-point): 4.8 min on 32 vCPUs (AMD EPYC).", "Our DFT code, r²SCAN single point, 2 runs (28 atoms): 23 s (12 k-points) and 91 s (60 k-points) on 4 vCPUs (Intel Xeon).", "Our DFT code, r²SCAN single point with band energies (28 atoms, 24 k-points, bands at 63 k-points): 4 s on one H100 GPU.", "Our DFT code, r²SCAN single point with band energies (28 atoms, 24 k-points, bands at 4 k-points): 67 s on 4 vCPUs (Intel Xeon Platinum 8375C).", "Our DFT code, HSE06 single point with band energies (28 atoms, 10 k-points, bands at 1 k-point): 4.8 min on 32 vCPUs (AMD EPYC).", "Our DFT code, r²SCAN single point with band energies (28 atoms, 24 k-points, bands at 4 k-points): 16 s on 16 vCPUs (AMD EPYC).", "Our DFT code, r²SCAN DFPT Γ-point phonons, permittivity and Born charges with their ground state (28 atoms, 60 k-points, further k-points of its own for the field's response): 9.6 min on 16 vCPUs (AMD EPYC).", "pydefect, finite-size charge corrections, 9 runs: 2 to 3 s each on 4 vCPUs, summing to 20 s.", "Its runs, timed or not, include those on the perfect crystal, and the semilocal search for the defect's structures."]}}